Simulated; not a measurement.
{"material": "amorphous Si₆₉Al₂₀Zr₁₁ oxynitride with 31% N", "nominal_atomic_percent": {"Al": 7.56, "N": 19.28, "O": 42.91, "Si": 26.09, "Zr": 4.16}, "how_its_cells_were_made": "The learned potential PET-MAD-S 1.6 cooled 6 melts of about 100 atoms (starting temperature 3900 to 4100 K) at 86 to 91 K/ps, with its pressure corrected to DFT's, to 45% of their starting temperature, and then to 300 K in a few ps. VASP, in r²SCAN+rVV10 without spin, then relaxed each glass's atoms and volume at 0 K. Springs kept the hot anions from pairing. So fast a quench leaves more disorder than a real glass has, and the composition may really crystallise or unmix.", "cell": "Number 2 of 6. One cell's values scatter about the glass's.", "atoms_in_the_cell": {"Al": 7, "N": 19, "O": 42, "Si": 26, "Zr": 4}, "structure": {"method": "A learned potential's quench, last relaxed in r²SCAN+rVV10 by our DFT code.", "cubic_cell_side_angstrom": 10.573, "positions_angstrom": {"Al": [[3.23, 7.25, 9.69], [2.29, 8.96, 7.19], [9.22, 0.4, 10.0], [6.15, 8.72, 6.04], [6.74, 1.4, 6.7], [7.89, 4.37, 4.4], [2.58, 3.89, 4.28]], "N": [[9.07, 6.78, 0.64], [10.57, 5.09, 9.46], [2.72, 5.55, 9.07], [3.87, 1.71, 1.68], [0.41, 9.44, 6.99], [1.64, 2.96, 8.28], [6.67, 4.22, 5.87], [3.85, 7.37, 0.81], [2.25, 9.7, 1.26], [1.69, 3.21, 0.11], [0.53, 0.52, 9.35], [10.23, 8.89, 2.32], [10.47, 1.76, 6.54], [0.63, 4.85, 6.71], [2.63, 8.83, 9.02], [2.36, 7.06, 6.68], [4.98, 10.02, 0.4], [4.07, 0.91, 4.27], [5.05, 2.16, 6.42]], "O": [[8.31, 5.99, 3.88], [7.52, 1.02, 10.23], [1.92, 7.29, 2.59], [8.82, 4.13, 0.89], [0.47, 8.52, 10.34], [6.6, 1.16, 2.18], [9.71, 7.03, 7.61], [7.98, 1.31, 5.53], [4.09, 4.83, 6.7], [6.76, 7.67, 7.25], [3.11, 10.48, 6.7], [8.63, 9.36, 0.06], [8.77, 4.53, 7.57], [6.48, 3.33, 0.31], [4.46, 8.39, 5.48], [1.72, 9.72, 3.8], [4.45, 9.09, 2.82], [10.13, 0.91, 3.88], [0.53, 5.07, 1.54], [6.99, 3.69, 2.94], [9.7, 0.8, 1.22], [6.64, 5.62, 1.24], [8.86, 0.29, 8.21], [2.82, 0.81, 9.93], [9.3, 3.36, 4.62], [1.77, 3.0, 2.92], [4.53, 6.99, 8.33], [4.39, 6.6, 3.38], [5.06, 1.75, 9.59], [8.12, 10.0, 3.03], [1.93, 5.45, 4.43], [6.49, 8.17, 4.33], [4.37, 3.8, 4.32], [2.11, 2.84, 5.54], [7.08, 2.68, 8.2], [0.12, 7.25, 5.24], [7.1, 8.08, 1.83], [6.46, 5.25, 8.47], [3.06, 4.92, 1.87], [6.66, 7.42, 9.88], [8.66, 8.66, 5.64], [5.83, 10.42, 6.43]], "Si": [[9.99, 8.18, 6.45], [1.73, 3.98, 1.6], [1.65, 9.7, 10.06], [1.29, 6.16, 5.7], [3.3, 6.5, 2.16], [1.63, 1.88, 9.58], [9.45, 1.84, 5.13], [6.17, 6.85, 8.46], [4.87, 8.02, 3.98], [3.36, 5.99, 7.54], [1.02, 3.09, 6.7], [9.9, 5.27, 0.46], [3.93, 9.02, 1.25], [6.58, 2.22, 9.74], [4.24, 0.97, 0.19], [10.06, 5.46, 7.85], [4.3, 0.67, 5.97], [1.58, 4.36, 9.32], [9.57, 0.02, 2.63], [9.76, 8.34, 0.68], [7.33, 6.95, 0.71], [7.29, 4.16, 1.41], [5.0, 3.75, 5.86], [1.38, 8.8, 2.53], [10.37, 0.34, 7.59], [7.23, 4.25, 7.46]], "Zr": [[2.48, 0.88, 3.1], [5.26, 2.17, 3.08], [8.47, 7.89, 3.77], [6.93, 10.1, 1.22]]}}, "density": {"method": "The volume that VASP's r²SCAN+rVV10 gave after the learned potential's quench.", "known_error": "It was 4% from the measured density (root mean square) in 45 oxide glasses and dense films.", "g_per_cm3": 3.12}, "thermal_conductivity": {"method": "Calculated by the harmonic theory of Allen and Feldman, in r²SCAN+rVV10 without spin, by our plane-wave PAW DFT code. That relaxed the cell's atoms again at its volume, to 0.003 eV/Å, and found its force constants by perturbation theory, at 500 eV and Γ. They were interpolated to 4×4×4 wavevectors, with the long-ranged forces of the Born charges. A mode's diffusivity sums its couplings to the others by the heat flux, and we gave that sum's delta function a Gaussian's standard deviation of 1.6 meV, which is four spacings of the lower half of the modes. The modes have Bose–Einstein statistics, and the structure is frozen at every temperature. Anharmonicity, the long free paths of sound waves, any electrons' heat and a film's interfaces are left out.", "known_error": "It usually reads low, and it failed its check on films. For about 55 bulk oxide glasses at room temperature, it gave a median 0.8 of the measured value, and 0.65 to 1.1 for eight in ten. About a quarter of those were measured as diffusivities, which we multiplied by our own heat capacities. For 19 oxide and nitride films the median was 0.8 too, but that range was 0.5 to 1.6, and it predicted the changes between one laboratory's films no better than assuming none. In–Zn and In–Ga–Zn oxides read 0.45 to 0.75, and no oxide of Hf or Zr could be checked. Other temperatures are nearly unchecked, and the cold values can be much lower still, as Si₃N₄'s was at 100 K.", "at_300_k_w_per_m_k": 1.02, "along_x_y_and_z_at_300_k_w_per_m_k": [0.981, 1.08, 0.994], "by_temperature_w_per_m_k": {"100 K": 0.443, "150 K": 0.656, "200 K": 0.813, "250 K": 0.931, "300 K": 1.02, "400 K": 1.14, "500 K": 1.22, "600 K": 1.27}}, "dielectric_response": {"method": "Perturbation theory in r²SCAN+rVV10 by our DFT code, on a shifted 2×2×2 mesh, with the ions' part from the harmonic modes at Γ. One soft mode can dominate that part in a cell.", "known_error": "These weren't themselves checked against measurements. In 356 oxide cells both constants were a median 2% above those of a method in VASP, whose static constant erred by about 25% against measured oxides. That one was 1.6 to 1.8 times too high for five of nine films with much La or Zr, and only 0.4 to 0.6 of the four highest measured constants, those of Nb₂O₅, SrTa₂O₆, LaLuO₃ and a bismuth borate.", "electronic_dielectric_constant": 3.18, "static_dielectric_constant": 7.4, "mean_born_charges_e": {"Al": 2.84, "N": -2.23, "O": -1.89, "Si": 3.26, "Zr": 4.27}}, "run_times": ["r²SCAN+rVV10 relaxation, perturbation theory with a field and Allen–Feldman sums in our DFT code (98 atoms): 366 s on 16 vCPUs (AMD EPYC)."]}